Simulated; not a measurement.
{"formula": "LiGa(NH2)4", "space_group": "P2_1", "property": "refractive index and optical absorption", "method": {"name": "r²SCAN+rVV10 by independent particles, moved to HSE06's gap, without excitons, local fields, phonons or spin–orbit coupling", "program": "dft", "known_error": "In our tests on 54 crystals with direct gaps over 1.2 eV, it missed the refractive index measured below the gap by 3% on average, while Abbe numbers were about a quarter too high, and absorption near the edge was often only half the measured."}, "notes": ["Local fields would lower the index and the absorption most for light polarised perpendicular to its layers. In our tests on four layered semiconductors, that index less the one within the layers was 0.2 to 0.6 too high, so a large birefringence may be half the real one, and a small one many times too small or of the wrong sign.", "The remaining notes are on the crystal's structure and ground state.", "The gap in r²SCAN+rVV10 is typically 20 to 30% too narrow, by our tests."], "caution": "The crystal's structure or ground state is in some doubt; see the notes after the results.", "values": {"refractive_index_at_long_wavelengths": 1.62, "electronic_permittivity": 2.64, "refractive_index_at_589_nm": 1.65, "refractive_index_at_589_nm_by_polarisation": {"at 7° from c": 1.63, "along b": 1.65, "nearly perpendicular to the bc plane": 1.66}, "birefringence_at_long_wavelengths": 0.023, "birefringence_at_589_nm": 0.028, "abbe_number": 43, "onset_of_direct_absorption_at_1_per_μm_eV": 4.67, "onset_above_band_gap_eV": 0.07, "onset_of_direct_absorption_at_10_per_μm_eV": 6.15, "direct_absorption_at_589_nm_per_μm": 0, "efficiency_of_an_ideal_solar_cell_0.5_μm_thick_by_direct_absorption_percent": 0.0}, "structure": {"cell": {"a": 5.834, "b": 7.285, "c": 5.741, "beta": 103.85}, "sites": [["Li", "2a", 0.1173, 0, 0.3934], ["Ga", "2a", 0.3777, 0.2773, 0.65], ["N", "2a", 0.2382, 0.4879, 0.7594], ["N", "2a", 0.2409, 0.0613, 0.7626], ["N", "2a", 0.2459, 0.2539, 0.3113], ["N", "2a", 0.2841, 0.7793, 0.2825], ["H", "2a", 0.158, 0.0986, 0.8925], ["H", "2a", 0.113, 0.3463, 0.2558], ["H", "2a", 0.2484, 0.4864, 0.9386], ["H", "2a", 0.2206, 0.6612, 0.3386], ["H", "2a", 0.2147, 0.7814, 0.1019], ["H", "2a", 0.3191, 0.6066, 0.7314], ["H", "2a", 0.3726, -0.0228, 0.8502], ["H", "2a", 0.359, 0.2694, 0.2037]], "relaxed_in": "r²SCAN+rVV10", "starting_structure": "a calculated one from the Materials Project"}, "ground_state": {"method": "r²SCAN+rVV10", "program": "dft", "energy_above_hull_meV_per_atom": 6, "magnetic_order": "none"}, "notes_on_the_results": {"notes": ["Every transition is moved up by 1.09 eV, which makes the least direct gap 4.60 eV, as in HSE06. That is also its band gap.", "The transition across r²SCAN+rVV10's least direct gap, at Γ, is allowed: its Kane energy 2|p|²/m is 1.14 eV, as a mean over polarisations.", "Some polarisation reaches 1 per μm at 4.61 eV, and at 5.22 eV all of them do, a spread of 0.61 eV. The first polarisation lies along b and the last at 17° from c, 90° apart.", "Up to 12 eV, the mean ε₂, smoothed, has peaks of 2.1 at 9.3 eV and 2.6 at 11.0 eV.", "The onsets share the error of HSE06's gap. In our tests on crystals other than halides to which it gave 4 to 6 eV, HSE06 missed 14 measured band gaps by 0.4 eV on average, nearly always too narrow, and 28 edges of absorption by as much, either way.", "The remaining notes are on the crystal's structure and ground state.", "The crystal lies 6 meV per atom above another structure of this formula, one from the Materials Project in space group P2_1/c."]}, "run_times": {"this_property": ["HSE06 single point with band energies (28 atoms, 24 k-points, bands at 4 k-points): 18 s on 16 vCPUs (AMD EPYC).", "r²SCAN+rVV10 single point with independent-particle optics, 2 runs (28 atoms, 72 k-points): 12 s (1 k-point for the optics, 41 empty bands) and 2.2 min (63 empty bands) on 16 vCPUs (AMD EPYC).", "Together these used 44 vCPU-minutes."]}}